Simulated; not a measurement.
{"formula": "SrPdO3", "space_group": "C222_1", "property": "surface energy and band edges", "of": {"face": "(1 1 0)", "termination": "Sr, with O at 0.26 Å beneath it as cut"}, "method": {"name": "r²SCAN on a slab, with HSE06 for the band edges that are marked so", "program": "dft", "known_error": "In our tests on ten faces, ionisation energies were on average 0.4 eV off in HSE06 and 0.8 in r²SCAN, and up to 1.1 and 1.7 too low (MgO), and seven faces' affinities 0.3 and 0.4 eV off on average, and up to 0.9 and 1.2; the surface energy is untested."}, "notes": ["The band edges are the crystal's own, and leave out the face's states in the gap.", "The cut breaks 18.7 Sr–O (2.43 to 2.93 Å) and 3.7 Pd–O (2.03 Å) bonds per nm², for the two new faces together.", "The slab is bare and stoichiometric. A learned potential (PET-OMat) chose its cut and starting positions, from which r²SCAN relaxed it, with its middle held. A reconstruction may have been missed.", "The remaining notes are on the crystal's structure and ground state.", "In our tests on compounds of Rh, Ir, Pd, Pt or Au with oxygen or a halogen, the gap in r²SCAN was typically 30 to 50% narrower than HSE06's, which may itself be too wide."], "caution": "Some of these results are doubtful; see the notes after them.", "structure": {"cell": {"a": 5.618, "b": 9.563, "c": 9.664}, "sites": [["Sr", "4a", 0.0454, 0, 0], ["Sr", "4b", 0, 0.3502, 0.25], ["Pd", "8c", 0.0387, 0.3295, 0.8871], ["O", "4a", 0.6129, 0, 0], ["O", "4b", 0, 0.828, 0.25], ["O", "8c", 0.1458, 0.2455, 0.4593], ["O", "8c", 0.2271, 0.4072, 0.7217]], "relaxed_in": "r²SCAN", "starting_structure": "a calculated one from the Open Quantum Materials Database", "slab": {"atoms": 100, "thickness_A": 24.2, "surface_cell": {"a": 5.55, "b": 9.66, "gamma": 90.0}}}, "values": {"surface_energy_J_per_m2": 0.94, "ionisation_energy_eV": 5.01, "electron_affinity_eV": 3.82, "ionisation_energy_hse06_eV": 6.0, "electron_affinity_hse06_eV": 3.51, "gap_at_face_eV": 1.01, "filled_surface_states_above_valence_top_eV": 0.18, "tensile_surface_stress_averaged_over_directions_N_per_m": 0.0, "outer_atoms_move_out_from_slab_middle_A": {"Sr": -0.27}}, "ground_state": {"method": "r²SCAN", "program": "dft", "energy_above_hull_meV_per_atom": 9, "magnetic_order": "none"}, "notes_on_the_results": {"notes": ["The surface stress isn't converged with thickness: a thinner slab gives 0.2 N/m."]}, "run_times": {"this_property": ["The learned potential PET-OMat, first guess at the structure, which DFT may not use (20 atoms): 8 s on 4 vCPUs (Intel Xeon).", "The learned potential PET-OMat, screening and relaxations of candidate slabs, 3 runs (at most 128 atoms): from 4.1 min (1 face) to 15 min (12 faces) on 16 vCPUs, summing to 24 min.", "r²SCAN relaxation in a fixed cell, 6 runs (cell with vacuum): from 31 s (60 atoms, 6 k-points, 5 steps) to 3.1 min (100 atoms, 8 k-points, 12 steps) on 16 vCPUs, summing to 9.1 min.", "r²SCAN single point, 10 runs (cell with vacuum): from 14 s (60 atoms, 6 k-points) to 3.5 min (100 atoms, 18 k-points) on 16 vCPUs, summing to 11 min.", "r²SCAN single point, 4 runs (20 atoms): from 24 s (48 k-points) to 63 s (144 k-points) on 4 vCPUs (AMD EPYC), summing to 2.6 min.", "r²SCAN single point with band energies, 3 runs (100 atoms, cell with vacuum): from 2.4 min (15 k-points, bands at 18 k-points) to 4.1 min (18 k-points, bands at 22 k-points) on 16 vCPUs, summing to 10 min.", "r²SCAN single point with band energies, 2 runs (20 atoms, bands at 1 k-point): 11 s (32 k-points) and 17 s (75 k-points) on 4 vCPUs (AMD EPYC).", "HSE06 single point with band energies (20 atoms, 75 k-points, bands at 3 k-points): 45 s on 16 vCPUs (AMD EPYC).", "HSE06 single point, 3 runs (60 atoms, 6 k-points, cell with vacuum): 1.9 to 3.1 min each on 16 vCPUs (AMD EPYC), summing to 6.9 min.", "Together these used 17 vCPU-hours.", "These runs were for 3 cuts of its faces together."]}}